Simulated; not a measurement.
{"material": "amorphous SiO₂/largely crystalline HfO₂ with an oxide layer of 75% Ti and 25% Be", "family": "dipole layers between amorphous silica and largely crystalline hafnia", "design": {"dopant": "Ti", "codopant": "Be", "share": 25}, "added_cations_1e14_per_cm2": {"Be": 1.81, "Ti": 5.44}, "method": "Learned potentials made this structure. NEP89 quenched the two films, and PET-MAD relaxed them, and then, with every mass set to 25 u, melted the middle of the stack at 5000 K, held it at 3200 K for 4.5 ps, cooled it to 1400 K in 9 ps and then to 100 K, and relaxed it. r²SCAN at 500 eV (PAW, Γ point, dipole correction) then relaxed it for up to 12 steps, towards 0.12 eV/Å. Atoms tagged 0 stayed where the potentials put them, and those tagged 2 moved as one body. The undoped stacks' and crystalline oxides' values were calculated beforehand in the DFT code, with the same PAW files. A threshold shift is the vacuum step of a blank, which is the same stack with a layer of HfO₂, less this stack's.", "check_against_measurements": "This method missed its check: for six elements, differences between mean shifts were 0.32 V off, where 0.25 was allowed and predicting no change gives 0.44. That supports a large change's direction, and not its size. The other quantities are unchecked. No measured shift was compared for Be. Measured with Ti alone, in other stacks: about +0.25 V for 1 nm of its oxide (Maeng et al., Applied Physics Letters 96, 082905, 2010).", "limits": "There is no silicon channel, gate metal or fixed charge, and the layer was put at the interface by hand. The potentials have no explicit long-range electrostatics. PET-MAD's energies favour large dipoles more than r²SCAN's do, so it probably exaggerates differences between layers. The slab's free faces can set its gap. The melt's height is fixed by an assumed volume for each oxide, which the added thickness mostly repeats.", "note": "This is one small glass. Its step scatters from glass to glass by 0.6 to 1.2 V, depending on the layer, so only the mean of many is a prediction. A state's shares are as the DFT code divides it among the atoms, and another division would give other shares.", "zero_of_the_shifts": "The blank only adds HfO₂ to HfO₂, which should shift nothing, yet its vacuum step lies 0.26 ± 0.05 V from that of the stack with no layer, for an unknown cause. So the zero of these shifts is unsure by about that much, and those from the blank were mostly more negative than the measured ones. This layer's mean shift is negative from the blank and positive from the stack with no layer, so the calculation doesn't show which way it moves a threshold.", "threshold_shift_of_all_cells_V": {"mean": -0.066, "standard_error": 0.066, "cells": 126, "mean_from_the_stack_with_no_layer": 0.199}, "r2SCAN": {"vacuum_step_hafnia_less_silica_eV": -0.917, "slab_gap_eV": 3.058, "highest_filled_state_shares": {"O": 0.96, "Si": 0.0, "Hf": 0.04, "Ti": 0.0, "Be": 0.0}, "lowest_empty_state_shares": {"O": 0.19, "Si": 0.01, "Hf": 0.02, "Ti": 0.78, "Be": 0.0}, "threshold_shift_V": -0.874, "largest_force_left_eV_per_angstrom": 0.145, "dopants": {"Be": {"effective_coordination_number": 3.05, "oxygen_bond_angstrom": 1.57, "share_of_its_oxygens_on_Si": 0.17, "share_of_its_oxygens_on_Hf": 0.67}, "Ti": {"effective_coordination_number": 4.41, "oxygen_bond_angstrom": 1.874, "share_of_its_oxygens_on_Si": 0.39, "share_of_its_oxygens_on_Hf": 0.57}}, "Si_O_Si_bridges": 42, "oxygens_on_one_Si": 12, "O_O_bonds": 0}, "structure_from_the_learned_potentials": {"cell_angstrom": [10.5, 10.5, 29.0], "elements": "O O Si O Si O Si O O O O Si O Si O O Si O O O O O O Si O O O O Si O O O Si Si Si O O Si O O Si O Si O O Si Si O O Si O Si Si O Si Si O O O O O O O O O O O Si O O Si Si Hf O O Hf O Hf Hf O O O O O O Hf O Hf O O O O O Hf Hf O Hf Hf O O Hf Hf O O Hf Hf Hf O O Hf O Hf O O O O O O Hf Hf O O O Hf O Hf O O O O O O O O O O O O Hf O O O Hf Hf O O Ti O O O Ti O O O Ti Be Be O Ti O O O O Ti O Ti", "tags": "1110001100010010101011111100111101111010010011000101000010111001101101012222221122122222112122221221112112112121112222121212112111211111211211211111111111111111111111", "positions_angstrom": [[7.005, 2.77, 10.856], [3.386, 5.838, 9.997], [8.894, 5.146, 12.262], [10.055, 2.446, 9.279], [4.059, 4.326, 6.329], [10.076, 6.903, 8.12], [1.916, 8.329, 11.453], [6.179, 4.642, 15.564], [9.13, 8.247, 6.242], [6.52, 6.773, 8.084], [8.006, 0.011, 6.174], [4.547, 10.195, 11.729], [5.602, 4.932, 6.263], [1.937, 6.441, 6.021], [1.394, 7.68, 10.04], [5.473, 0.71, 6.911], [4.836, 6.205, 10.629], [7.048, 4.171, 8.316], [8.104, 6.554, 12.418], [9.766, 10.467, 8.027], [8.707, 0.376, 10.464], [5.491, 7.589, 10.09], [4.068, 0.947, 10.816], [3.843, 1.919, 9.551], [5.243, 2.541, 9.048], [0.742, 9.261, 12.011], [3.003, 5.303, 5.483], [2.064, 6.485, 7.646], [8.079, 0.258, 13.894], [6.46, 6.099, 17.762], [1.084, 4.591, 9.346], [3.404, 9.065, 11.416], [3.913, 1.186, 6.755], [7.746, 9.733, 11.076], [6.313, 3.591, 9.632], [6.135, 9.928, 11.298], [2.09, 7.081, 12.481], [9.46, 9.825, 6.537], [5.776, 4.927, 10.369], [7.665, 1.368, 8.368], [1.809, 9.397, 6.278], [7.95, 8.331, 10.251], [6.841, 5.403, 7.26], [6.835, 9.361, 8.287], [8.407, 9.537, 12.646], [0.041, 3.706, 10.268], [6.793, 7.977, 9.142], [0.389, 10.054, 5.753], [3.007, 0.001, 6.046], [4.58, 0.646, 14.836], [3.948, 2.685, 6.036], [2.72, 4.58, 9.223], [1.074, 7.456, 8.481], [0.328, 6.162, 5.716], [9.141, 1.09, 9.043], [9.542, 6.713, 6.594], [0.662, 3.228, 11.705], [3.537, 4.511, 7.809], [2.743, 4.611, 13.16], [5.492, 3.319, 13.139], [9.316, 4.721, 10.724], [3.166, 1.264, 8.201], [1.465, 8.93, 7.841], [1.089, 5.232, 15.322], [4.61, 0.002, 13.336], [2.218, 7.992, 5.516], [7.511, 9.745, 15.03], [6.913, 2.85, 12.48], [8.254, 5.712, 6.48], [2.994, 3.19, 10.039], [6.946, 0.243, 7.417], [3.264, 6.162, 13.09], [9.918, 8.778, 23.08], [2.914, 2.281, 21.511], [8.163, 4.685, 23.507], [8.166, 0.87, 21.992], [9.912, 2.283, 21.508], [4.665, 0.87, 21.995], [10.153, 6.729, 15.622], [8.114, 1.257, 19.835], [2.914, 7.528, 21.495], [1.166, 9.922, 23.512], [4.556, 0.986, 19.826], [8.169, 9.927, 23.512], [9.916, 5.001, 21.692], [6.416, 8.779, 23.084], [6.414, 10.255, 21.702], [1.168, 6.116, 21.975], [0.528, 2.322, 17.165], [8.914, 3.702, 18.694], [4.662, 9.926, 23.517], [8.232, 6.158, 19.885], [9.921, 7.529, 21.492], [2.916, 3.534, 23.093], [6.415, 3.537, 23.088], [8.164, 2.241, 23.464], [2.575, 2.524, 19.471], [9.914, 3.535, 23.09], [9.917, 10.255, 21.696], [5.798, 1.718, 15.246], [0.844, 9.316, 17.212], [4.807, 4.863, 17.996], [4.667, 2.239, 23.468], [8.006, 3.948, 12.909], [4.32, 10.298, 18.069], [1.166, 0.87, 21.99], [9.937, 1.866, 19.019], [1.243, 6.408, 19.791], [1.166, 7.48, 23.45], [6.568, 7.376, 19.36], [1.166, 4.679, 23.508], [10.066, 5.29, 19.333], [7.576, 8.793, 18.587], [8.109, 6.382, 15.314], [6.416, 5.002, 21.687], [8.169, 7.486, 23.446], [6.411, 2.281, 21.508], [2.918, 4.999, 21.694], [3.039, 7.435, 19.374], [8.166, 6.119, 21.973], [8.871, 3.793, 15.614], [4.667, 4.683, 23.508], [1.416, 7.487, 16.398], [2.916, 8.777, 23.082], [9.981, 10.382, 18.245], [8.179, 9.994, 17.197], [1.162, 2.236, 23.465], [4.716, 6.197, 19.832], [0.941, 3.683, 19.401], [6.408, 3.461, 17.922], [6.418, 7.532, 21.494], [2.417, 9.155, 18.487], [8.596, 1.514, 17.04], [1.172, 1.102, 19.886], [3.026, 1.529, 17.696], [4.325, 10.122, 16.038], [4.669, 7.485, 23.446], [3.559, 6.575, 14.634], [6.312, 1.986, 19.284], [2.916, 10.253, 21.699], [10.214, 5.229, 13.211], [3.711, 4.232, 16.282], [4.666, 6.118, 21.973], [7.9, 4.65, 17.119], [6.222, 0.495, 17.91], [9.565, 8.552, 16.58], [7.798, 7.697, 13.862], [9.825, 7.956, 14.039], [4.83, 8.578, 18.999], [4.309, 3.552, 19.35], [5.004, 3.323, 14.916], [7.256, 1.342, 13.02], [4.608, 6.325, 12.221], [9.406, 0.941, 14.426], [1.047, 3.959, 13.384], [6.57, 6.048, 15.07], [10.144, 8.899, 12.917], [3.462, 1.89, 14.819], [2.594, 5.932, 16.0], [0.904, 2.654, 14.683], [6.159, 7.265, 14.242], [9.62, 5.858, 17.469], [1.426, 0.112, 15.86], [2.001, 1.767, 16.089], [3.278, 6.257, 17.748], [9.691, 2.252, 15.76]]}, "structure_after_r2SCAN": {"cell_angstrom": [10.5, 10.5, 29.0], "elements": "O O Si O Si O Si O O O O Si O Si O O Si O O O O O O Si O O O O Si O O O Si Si Si O O Si O O Si O Si O O Si Si O O Si O Si Si O Si Si O O O O O O O O O O O Si O O Si Si Hf O O Hf O Hf Hf O O O O O O Hf O Hf O O O O O Hf Hf O Hf Hf O O Hf Hf O O Hf Hf Hf O O Hf O Hf O O O O O O Hf Hf O O O Hf O Hf O O O O O O O O O O O O Hf O O O Hf Hf O O Ti O O O Ti O O O Ti Be Be O Ti O O O O Ti O Ti", "tags": "1110001100010010101011111100111101111010010011000101000010111001101101012222221122122222112122221221112112112121112222121212112111211111211211211111111111111111111111", "positions_angstrom": [[7.104, 2.71, 10.752], [3.417, 5.82, 10.001], [8.92, 5.067, 12.254], [10.055, 2.446, 9.279], [4.059, 4.326, 6.329], [10.076, 6.903, 8.12], [1.96, 8.301, 11.425], [6.274, 4.445, 15.546], [9.13, 8.247, 6.242], [6.52, 6.773, 8.084], [8.006, 0.011, 6.174], [4.622, 10.114, 11.582], [5.602, 4.932, 6.263], [1.937, 6.441, 6.021], [1.4, 7.626, 10.037], [5.473, 0.71, 6.911], [4.886, 6.172, 10.602], [7.048, 4.171, 8.316], [7.966, 6.368, 12.432], [9.766, 10.467, 8.027], [8.768, 0.33, 10.438], [5.506, 7.573, 10.078], [4.099, 0.92, 10.781], [3.849, 1.913, 9.544], [5.242, 2.53, 9.026], [0.791, 9.231, 11.984], [3.003, 5.303, 5.483], [2.064, 6.485, 7.646], [8.185, 0.099, 13.746], [6.68, 6.0, 17.316], [1.102, 4.582, 9.315], [3.444, 9.02, 11.29], [3.913, 1.186, 6.755], [7.805, 9.664, 10.986], [6.33, 3.558, 9.61], [6.196, 9.897, 11.086], [2.18, 7.073, 12.478], [9.46, 9.825, 6.537], [5.802, 4.879, 10.368], [7.665, 1.368, 8.368], [1.809, 9.397, 6.278], [8.02, 8.259, 10.177], [6.841, 5.403, 7.26], [6.835, 9.361, 8.287], [8.444, 9.4, 12.52], [0.044, 3.713, 10.232], [6.793, 7.977, 9.142], [0.389, 10.054, 5.753], [3.007, 0.001, 6.046], [4.8, 0.458, 14.665], [3.948, 2.685, 6.036], [2.736, 4.568, 9.227], [1.074, 7.456, 8.481], [0.328, 6.162, 5.716], [9.141, 1.09, 9.043], [9.542, 6.713, 6.594], [0.654, 3.204, 11.651], [3.537, 4.511, 7.809], [2.802, 4.537, 12.917], [5.625, 3.2, 13.0], [9.347, 4.747, 10.693], [3.166, 1.264, 8.201], [1.465, 8.93, 7.841], [1.25, 4.929, 15.11], [4.821, -0.19, 13.18], [2.218, 7.992, 5.516], [7.637, 9.601, 14.899], [7.049, 2.718, 12.375], [8.254, 5.712, 6.48], [3.01, 3.182, 10.043], [6.946, 0.243, 7.417], [3.342, 6.079, 12.983], [10.209, 8.456, 22.777], [3.206, 1.959, 21.208], [8.454, 4.363, 23.204], [8.458, 0.549, 21.688], [10.204, 1.961, 21.205], [4.956, 0.549, 21.692], [10.322, 6.468, 15.29], [8.39, 0.972, 19.538], [3.206, 7.207, 21.192], [1.457, 9.601, 23.209], [4.819, 0.7, 19.545], [8.46, 9.605, 23.209], [10.208, 4.68, 21.389], [6.708, 8.458, 22.781], [6.706, 9.934, 21.399], [1.459, 5.795, 21.672], [0.767, 2.057, 16.909], [9.271, 3.431, 18.427], [4.954, 9.605, 23.214], [8.464, 5.831, 19.551], [10.212, 7.207, 21.189], [3.208, 3.212, 22.79], [6.707, 3.216, 22.785], [8.455, 1.919, 23.161], [2.857, 2.242, 19.191], [10.206, 3.214, 22.787], [10.209, 9.934, 21.393], [5.982, 1.553, 15.104], [1.057, 9.035, 16.959], [5.08, 4.582, 17.681], [4.959, 1.917, 23.165], [8.191, 3.738, 12.839], [4.564, 10.015, 17.826], [1.458, 0.548, 21.687], [10.231, 1.604, 18.79], [1.551, 6.123, 19.496], [1.457, 7.159, 23.147], [6.843, 7.11, 19.078], [1.458, 4.357, 23.205], [10.374, 5.03, 19.056], [7.867, 8.57, 18.45], [8.287, 6.135, 15.242], [6.707, 4.681, 21.384], [8.46, 7.165, 23.143], [6.703, 1.96, 21.204], [3.209, 4.678, 21.391], [3.331, 7.17, 19.097], [8.458, 5.798, 21.67], [9.102, 3.545, 15.382], [4.959, 4.362, 23.205], [1.58, 7.197, 16.144], [3.207, 8.456, 22.779], [10.254, 10.141, 18.004], [8.423, 9.766, 17.029], [1.453, 1.914, 23.162], [5.028, 5.88, 19.514], [1.252, 3.415, 19.145], [6.773, 3.314, 17.831], [6.709, 7.21, 21.191], [2.681, 8.857, 18.187], [8.835, 1.273, 16.802], [1.476, 0.804, 19.597], [3.258, 1.22, 17.424], [4.548, 9.879, 15.81], [4.961, 7.164, 23.143], [3.707, 6.358, 14.538], [6.584, 1.714, 19.017], [3.207, 9.932, 21.396], [10.252, 5.215, 13.206], [3.825, 3.926, 16.091], [4.958, 5.796, 21.67], [8.229, 4.409, 16.902], [6.471, 0.236, 17.644], [9.755, 8.32, 16.351], [7.788, 7.492, 13.916], [9.832, 7.811, 13.861], [5.107, 8.301, 18.747], [4.591, 3.236, 19.004], [5.164, 3.159, 14.775], [7.364, 1.198, 12.886], [4.712, 6.33, 12.192], [9.583, 0.712, 14.177], [1.141, 3.865, 13.316], [6.668, 6.055, 15.595], [10.132, 8.819, 12.8], [3.662, 1.668, 14.595], [2.736, 5.66, 15.841], [1.115, 2.412, 14.44], [6.239, 7.212, 14.648], [9.93, 5.608, 17.207], [1.611, -0.175, 15.589], [2.219, 1.47, 15.842], [3.56, 6.006, 17.486], [9.92, 1.99, 15.52]]}, "run_times": ["melt and quench of 2 cells with the learned potential PET-MAD, 64 runs (166 atoms): 2,324 to 5,666 s each on 4 vCPUs (AMD EPYC, Intel Xeon).", "r²SCAN relaxation, 128 runs (166 atoms): 115 to 806 s each on 16 vCPUs (AMD EPYC, Intel Xeon).", "HSE06 single point, 4 runs (166 atoms): 637 to 804 s each on 16 vCPUs (AMD EPYC, Intel Xeon)."]}